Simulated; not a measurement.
{"formula": "Cu2InAlTe4", "space_group": "I-42m", "property": "surface energy and band edges", "of": {"face": "(1 0 3)", "terminations": ["Cu, with Te at 0.35 Å beneath it as cut", "Te, with Al at 0.58 Å beneath it as cut"]}, "method": {"name": "r²SCAN+rVV10 on a slab", "program": "dft"}, "notes": ["The cut breaks 6.0 Cu–Te (2.57 Å), 1.5 Al–Te (2.64 Å) and 1.5 In–Te (2.81 Å) bonds per nm², for the two new faces together.", "The slab's two sides differ, so its energy and stress are their means, and any pair of numbers is in the order of the terminations.", "The slab is bare and stoichiometric. A learned potential (PET-OMat) chose its cut.", "The values leave out spin–orbit coupling.", "The remaining notes are on the crystal's structure and ground state.", "r²SCAN+rVV10 puts Cu's and Ag's filled d levels too high, so such a compound's gap is typically 0.6 to 1.1 eV too narrow, and can close.", "With spin–orbit coupling a gap in r²SCAN+rVV10 is usually too narrow, so it needn't be nearer the real one than the gap without."], "caution": "Some of these results are doubtful; see the notes after them.", "values": {"mean_surface_energy_J_per_m2": null, "ionisation_energy_eV": null, "electron_affinity_eV": null}, "structure": {"cell": {"a": 6.1, "c": 12.197}, "sites": [["Cu", "4d", 0, 0.5, 0.25], ["In", "2a", 0, 0, 0], ["Al", "2b", 0, 0, 0.5], ["Te", "8i", 0.2372, 0.2372, 0.3638]], "relaxed_in": "r²SCAN+rVV10", "starting_structure": "a calculated one from the Alexandria database", "slab": {"atoms": 48, "thickness_A": 20.3, "surface_cell": {"a": 6.1, "b": 11.41, "gamma": 105.5}}}, "ground_state": {"method": "r²SCAN+rVV10", "program": "dft", "energy_above_hull_meV_per_atom": 3, "magnetic_order": "none"}, "notes_on_the_results": {"notes": ["As cut, the slab has an electric field inside, from a polar cut or from charge that passes between its sides, and it wasn't relaxed. Another termination of this face needn't have one. Such a field tilts a slab's levels, and makes its energy depend on its thickness. So its figures are unreliable, and none is given as a value."], "on_the_method": {"known_error": "None applies, since it gives no value."}}, "run_times": {"this_property": ["The learned potential PET-OMat, first guess at the structure, which DFT may not use (8 atoms): 8 s on 4 vCPUs (Intel Xeon).", "The learned potential PET-OMat, screening and relaxations of candidate slabs, 4 runs (at most 128 atoms): from 43 s (1 face) to 5.6 min (12 faces) on 16 vCPUs, summing to 8.4 min.", "r²SCAN+rVV10 relaxation in a fixed cell, 7 runs (cell with vacuum): from 43 s (24 atoms, 16 k-points, 4 steps) to 7.1 min (48 atoms, 15 k-points, 10 steps) on 16 vCPUs, summing to 23 min.", "r²SCAN+rVV10 single point, 23 runs: from 21 s (16 atoms, 64 k-points) to 13 min (80 atoms, 32 k-points, cell with vacuum) on 16 vCPUs, summing to 61 min.", "r²SCAN+rVV10 single point, 5 runs: from 20 s (8 atoms, 128 k-points) to 42 s (8 atoms, 150 k-points) on 4 vCPUs (Intel Xeon), summing to 2.7 min.", "r²SCAN+rVV10 single point with band energies, 2 runs (cell with vacuum): 23 s (32 atoms, 25 k-points, bands at 16 k-points) and 4.0 min (96 atoms, 9 k-points, bands at 14 k-points) on 16 vCPUs (AMD EPYC).", "r²SCAN+rVV10 single point with band energies (8 atoms, 75 k-points, bands at 1 k-point): 11 s on 4 vCPUs (Intel Xeon).", "HSE06 single point with band energies (8 atoms, 75 k-points, bands at 2 k-points): 12 s on 16 vCPUs (AMD EPYC).", "HSE06 single point, 3 runs (cell with vacuum): from 83 s (24 atoms, 9 k-points) to 18 min (48 atoms, 6 k-points) on 16 vCPUs (Intel Xeon), summing to 32 min.", "Together these used 35 vCPU-hours.", "These runs were for 6 cuts of its faces together."]}}